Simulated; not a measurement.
{"formula": "BaSi7N10", "space_group": "Pc", "property": "Raman spectrum", "method": {"name": "harmonic modes at Γ, from force constants, Born charges and Raman tensors by perturbation theory in r²SCAN, with Placzek's formula for a powder's areas at 532 nm and 300 K, off resonance", "program": "The DFT code, with our own scripts for the modes, their symmetries and their areas", "known_error": "In our tests on 40 insulators, half of 110 measured Raman lines were met within 1.4%, and nine in ten within 7%; the line of largest area was the one that is measured strongest in 8 of 10 crystals (whose spectra we took from memory), and no efficiency was set against a measured one."}, "notes": ["Strongest means of largest area. Widths aren't calculated, and a narrow line may stand taller.", "Only a few kinds of bond are examined in naming a mode's motion, so it may also stretch others.", "Stability away from Γ wasn't calculated.", "The remaining notes are on the crystal's structure and ground state.", "The gap in r²SCAN is typically 20 to 30% too narrow, by our tests."], "caution": "Some of these results are doubtful; see the notes after them.", "values": {"lines_allowed_by_symmetry": 105, "strongest_line_cm-1": 210, "strongest_line_percent_of_area": 7, "strongest_line_efficiency_1e-9_per_cm_per_sr": 11, "total_efficiency_1e-9_per_cm_per_sr": 150, "lines": [{"frequency_cm-1": 55, "symmetry": "A″", "area_percent_of_strongest": 37, "kinetic_energy_and_motion": "Ba 97%"}, {"frequency_cm-1": 57, "symmetry": "A′", "area_percent_of_strongest": 66, "kinetic_energy_and_motion": "Ba 79%"}, {"frequency_cm-1": 73, "symmetry": "A′", "area_percent_of_strongest": 93, "kinetic_energy_and_motion": "Ba 86%"}, {"frequency_cm-1": 78, "symmetry": "A″", "area_percent_of_strongest": 19, "kinetic_energy_and_motion": "Ba 97%"}, {"frequency_cm-1": 83, "symmetry": "A′", "area_percent_of_strongest": 26, "kinetic_energy_and_motion": "Ba 74%"}, {"frequency_cm-1": 85, "symmetry": "A″", "area_percent_of_strongest": 14, "kinetic_energy_and_motion": "Ba 73%"}, {"frequency_cm-1": 177, "symmetry": "A″", "area_percent_of_strongest": 15, "kinetic_energy_and_motion": "N 61%, Si 39%"}, {"frequency_cm-1": 192, "symmetry": "A″", "area_percent_of_strongest": 9, "kinetic_energy_and_motion": "N 56%, Si 43%"}, {"frequency_cm-1": 197, "symmetry": "A′", "area_percent_of_strongest": 16, "kinetic_energy_and_motion": "Si 51%, N 48%"}, {"frequency_cm-1": 210, "symmetry": "A′", "area_percent_of_strongest": 100, "kinetic_energy_and_motion": "N 64%, Si 36%"}, {"frequency_cm-1": 213, "symmetry": "A′", "area_percent_of_strongest": 20, "kinetic_energy_and_motion": "N 66%, Si 33%"}, {"frequency_cm-1": 221, "symmetry": "A′", "area_percent_of_strongest": 30, "kinetic_energy_and_motion": "N 64%, Si 35%"}, {"frequency_cm-1": 234, "symmetry": "A′", "area_percent_of_strongest": 10, "kinetic_energy_and_motion": "N 57%, Si 43%"}, {"frequency_cm-1": 241, "symmetry": "A″", "area_percent_of_strongest": "<1", "kinetic_energy_and_motion": "N 81%, Si 19%"}, {"frequency_cm-1": 251, "symmetry": "A″", "area_percent_of_strongest": 66, "kinetic_energy_and_motion": "N 64%, Si 36%"}, {"frequency_cm-1": 268, "symmetry": "A′", "area_percent_of_strongest": 53, "kinetic_energy_and_motion": "N 74%, Si 26%"}, {"frequency_cm-1": 271, "symmetry": "A″", "area_percent_of_strongest": 16, "kinetic_energy_and_motion": "N 57%, Si 42%"}, {"frequency_cm-1": 283, "symmetry": "A″", "area_percent_of_strongest": 2, "kinetic_energy_and_motion": "N 68%, Si 32%"}, {"frequency_cm-1": 287, "symmetry": "A′", "area_percent_of_strongest": 8, "kinetic_energy_and_motion": "N 56%, Si 44%"}, {"frequency_cm-1": 305, "symmetry": "A″", "area_percent_of_strongest": 3, "kinetic_energy_and_motion": "Si 55%, N 45%"}, {"frequency_cm-1": 309, "symmetry": "A′", "area_percent_of_strongest": 29, "kinetic_energy_and_motion": "N 63%, Si 37%"}, {"frequency_cm-1": 316, "symmetry": "A″", "area_percent_of_strongest": 1, "kinetic_energy_and_motion": "Si 60%, N 40%"}, {"frequency_cm-1": 328, "symmetry": "A″", "area_percent_of_strongest": 3, "kinetic_energy_and_motion": "N 56%, Si 44%"}, {"frequency_cm-1": 331, "symmetry": "A′", "area_percent_of_strongest": 43, "kinetic_energy_and_motion": "Si 61%, N 39%"}, {"frequency_cm-1": 340, "symmetry": "A″", "area_percent_of_strongest": 4, "kinetic_energy_and_motion": "Si 54%, N 46%"}, {"frequency_cm-1": 346, "symmetry": "A″", "area_percent_of_strongest": 5, "kinetic_energy_and_motion": "Si 58%, N 42%"}, {"frequency_cm-1": 356, "symmetry": "A″", "area_percent_of_strongest": 10, "kinetic_energy_and_motion": "Si 50%, N 50%"}, {"frequency_cm-1": 356, "symmetry": "A′", "area_percent_of_strongest": 18, "kinetic_energy_and_motion": "N 63%, Si 37%"}, {"frequency_cm-1": 364, "symmetry": "A′", "area_percent_of_strongest": 14, "kinetic_energy_and_motion": "N 55%, Si 44%"}, {"frequency_cm-1": 366, "symmetry": "A″", "area_percent_of_strongest": 4, "kinetic_energy_and_motion": "Si 55%, N 45%"}, {"frequency_cm-1": 381, "symmetry": "A′", "area_percent_of_strongest": 2, "kinetic_energy_and_motion": "N 52%, Si 48%"}, {"frequency_cm-1": 385, "symmetry": "A″", "area_percent_of_strongest": 2, "kinetic_energy_and_motion": "N 58%, Si 42%"}, {"frequency_cm-1": 387, "symmetry": "A″", "area_percent_of_strongest": 4, "kinetic_energy_and_motion": "Si 51%, N 49%"}, {"frequency_cm-1": 392, "symmetry": "A′", "area_percent_of_strongest": 18, "kinetic_energy_and_motion": "Si 51%, N 49%"}, {"frequency_cm-1": 396, "symmetry": "A′", "area_percent_of_strongest": 8, "kinetic_energy_and_motion": "N 56%, Si 44%"}, {"frequency_cm-1": 397, "symmetry": "A″", "area_percent_of_strongest": "<1", "kinetic_energy_and_motion": "N 64%, Si 36%"}, {"frequency_cm-1": 407, "symmetry": "A′", "area_percent_of_strongest": 22, "kinetic_energy_and_motion": "Si 62%, N 38%"}, {"frequency_cm-1": 415, "symmetry": "A″", "area_percent_of_strongest": 17, "kinetic_energy_and_motion": "N 62%, Si 38%"}, {"frequency_cm-1": 420, "symmetry": "A″", "area_percent_of_strongest": 1, "kinetic_energy_and_motion": "Si 51%, N 49%"}, {"frequency_cm-1": 421, "symmetry": "A′", "area_percent_of_strongest": 9, "kinetic_energy_and_motion": "Si 58%, N 42%"}, {"frequency_cm-1": 432, "symmetry": "A″", "area_percent_of_strongest": 5, "kinetic_energy_and_motion": "Si 60%, N 40%"}, {"frequency_cm-1": 438, "symmetry": "A′", "area_percent_of_strongest": 35, "kinetic_energy_and_motion": "N 60%, Si 40%"}, {"frequency_cm-1": 440, "symmetry": "A′", "area_percent_of_strongest": 10, "kinetic_energy_and_motion": "N 68%, Si 32%"}, {"frequency_cm-1": 449, "symmetry": "A″", "area_percent_of_strongest": 3, "kinetic_energy_and_motion": "N 64%, Si 36%"}, {"frequency_cm-1": 461, "symmetry": "A″", "area_percent_of_strongest": 11, "kinetic_energy_and_motion": "Si 56%, N 44%"}, {"frequency_cm-1": 467, "symmetry": "A′", "area_percent_of_strongest": 6, "kinetic_energy_and_motion": "Si 57%, N 43%"}, {"frequency_cm-1": 471, "symmetry": "A′", "area_percent_of_strongest": 41, "kinetic_energy_and_motion": "N 54%, Si 46%"}, {"frequency_cm-1": 477, "symmetry": "A″", "area_percent_of_strongest": 15, "kinetic_energy_and_motion": "N 52%, Si 48%"}, {"frequency_cm-1": 491, "symmetry": "A′", "area_percent_of_strongest": 57, "kinetic_energy_and_motion": "N 57%, Si 43%"}, {"frequency_cm-1": 492, "symmetry": "A″", "area_percent_of_strongest": 1, "kinetic_energy_and_motion": "N 56%, Si 44%"}, {"frequency_cm-1": 515, "symmetry": "A′", "area_percent_of_strongest": 2, "kinetic_energy_and_motion": "N 58%, Si 42%"}, {"frequency_cm-1": 534, "symmetry": "A″", "area_percent_of_strongest": "<1", "kinetic_energy_and_motion": "N 71%, Si 29%"}, {"frequency_cm-1": 539, "symmetry": "A′", "area_percent_of_strongest": 10, "kinetic_energy_and_motion": "Si 61%, N 39%"}, {"frequency_cm-1": 548, "symmetry": "A″", "area_percent_of_strongest": 1, "kinetic_energy_and_motion": "Si 67%, N 33%"}, {"frequency_cm-1": 597, "symmetry": "A′", "area_percent_of_strongest": 3, "kinetic_energy_and_motion": "Si 68%, N 32%"}, {"frequency_cm-1": 607, "symmetry": "A″", "area_percent_of_strongest": 10, "kinetic_energy_and_motion": "Si 70%, N 30%"}, {"frequency_cm-1": 623, "symmetry": "A′", "area_percent_of_strongest": 13, "kinetic_energy_and_motion": "Si 59%, N 41%"}, {"frequency_cm-1": 631, "symmetry": "A″", "area_percent_of_strongest": 6, "kinetic_energy_and_motion": "Si 65%, N 35%"}, {"frequency_cm-1": 637, "symmetry": "A′", "area_percent_of_strongest": 52, "kinetic_energy_and_motion": "Si 63%, N 37%"}, {"frequency_cm-1": 650, "symmetry": "A′", "area_percent_of_strongest": 22, "kinetic_energy_and_motion": "Si 82%, N 18%"}, {"frequency_cm-1": 654, "symmetry": "A″", "area_percent_of_strongest": 4, "kinetic_energy_and_motion": "Si 64%, N 36%"}, {"frequency_cm-1": 669, "symmetry": "A′", "area_percent_of_strongest": 21, "kinetic_energy_and_motion": "Si 73%, N 27%"}, {"frequency_cm-1": 681, "symmetry": "A″", "area_percent_of_strongest": 1, "kinetic_energy_and_motion": "Si 88%"}, {"frequency_cm-1": 692, "symmetry": "A′", "area_percent_of_strongest": "<1", "kinetic_energy_and_motion": "Si 82%, N 18%"}, {"frequency_cm-1": 699, "symmetry": "A″", "area_percent_of_strongest": 2, "kinetic_energy_and_motion": "Si 86%"}, {"frequency_cm-1": 717, "symmetry": "A′", "area_percent_of_strongest": 7, "kinetic_energy_and_motion": "Si 68%, N 32%"}, {"frequency_cm-1": 723, "symmetry": "A″", "area_percent_of_strongest": 2, "kinetic_energy_and_motion": "Si 61%, N 39%"}, {"frequency_cm-1": 733, "symmetry": "A″", "area_percent_of_strongest": 10, "kinetic_energy_and_motion": "N 74%, Si 26%; stretches Si–N"}, {"frequency_cm-1": 742, "symmetry": "A′", "area_percent_of_strongest": 12, "kinetic_energy_and_motion": "N 59%, Si 41%; stretches Si–N"}, {"frequency_cm-1": 756, "symmetry": "A′", "area_percent_of_strongest": 37, "kinetic_energy_and_motion": "Si 81%, N 19%"}, {"frequency_cm-1": 766, "symmetry": "A″", "area_percent_of_strongest": 6, "kinetic_energy_and_motion": "Si 81%, N 19%"}, {"frequency_cm-1": 789, "symmetry": "A′", "area_percent_of_strongest": 1, "kinetic_energy_and_motion": "N 66%, Si 34%; stretches Si–N"}, {"frequency_cm-1": 824, "symmetry": "A′", "area_percent_of_strongest": 5, "kinetic_energy_and_motion": "N 73%, Si 27%; stretches Si–N"}, {"frequency_cm-1": 825, "symmetry": "A″", "area_percent_of_strongest": 3, "kinetic_energy_and_motion": "N 68%, Si 32%; stretches Si–N"}, {"frequency_cm-1": 838, "symmetry": "A″", "area_percent_of_strongest": "<1", "kinetic_energy_and_motion": "N 79%, Si 21%; stretches Si–N"}, {"frequency_cm-1": 841, "symmetry": "A″", "area_percent_of_strongest": 8, "kinetic_energy_and_motion": "N 79%, Si 21%; stretches Si–N"}, {"frequency_cm-1": 842, "symmetry": "A′", "area_percent_of_strongest": 5, "kinetic_energy_and_motion": "N 77%, Si 23%; stretches Si–N"}, {"frequency_cm-1": 857, "symmetry": "A′", "area_percent_of_strongest": 8, "kinetic_energy_and_motion": "N 77%, Si 23%; stretches Si–N"}, {"frequency_cm-1": 859, "symmetry": "A″", "area_percent_of_strongest": 3, "kinetic_energy_and_motion": "N 73%, Si 27%; stretches Si–N"}, {"frequency_cm-1": 865, "symmetry": "A″", "area_percent_of_strongest": 4, "kinetic_energy_and_motion": "N 77%, Si 23%; stretches Si–N"}, {"frequency_cm-1": 867, "symmetry": "A′", "area_percent_of_strongest": 2, "kinetic_energy_and_motion": "N 81%, Si 19%; stretches Si–N"}, {"frequency_cm-1": 885, "symmetry": "A′", "area_percent_of_strongest": 1, "kinetic_energy_and_motion": "N 79%, Si 21%; stretches Si–N"}, {"frequency_cm-1": 897, "symmetry": "A′", "area_percent_of_strongest": 2, "kinetic_energy_and_motion": "N 83%, Si 17%; stretches Si–N"}, {"frequency_cm-1": 899, "symmetry": "A″", "area_percent_of_strongest": 2, "kinetic_energy_and_motion": "N 77%, Si 23%; stretches Si–N"}, {"frequency_cm-1": 904, "symmetry": "A′", "area_percent_of_strongest": 4, "kinetic_energy_and_motion": "N 80%, Si 20%; stretches Si–N"}, {"frequency_cm-1": 910, "symmetry": "A″", "area_percent_of_strongest": 3, "kinetic_energy_and_motion": "N 82%, Si 18%; stretches Si–N"}, {"frequency_cm-1": 931, "symmetry": "A′", "area_percent_of_strongest": 2, "kinetic_energy_and_motion": "N 83%, Si 17%; stretches Si–N"}, {"frequency_cm-1": 933, "symmetry": "A″", "area_percent_of_strongest": 1, "kinetic_energy_and_motion": "N 83%, Si 17%; stretches Si–N"}, {"frequency_cm-1": 948, "symmetry": "A′", "area_percent_of_strongest": 5, "kinetic_energy_and_motion": "N 81%, Si 19%; stretches Si–N"}, {"frequency_cm-1": 950, "symmetry": "A″", "area_percent_of_strongest": 4, "kinetic_energy_and_motion": "N 78%, Si 22%; stretches Si–N"}, {"frequency_cm-1": 961, "symmetry": "A′", "area_percent_of_strongest": 5, "kinetic_energy_and_motion": "N 81%, Si 19%; stretches Si–N"}, {"frequency_cm-1": 969, "symmetry": "A″", "area_percent_of_strongest": "<1", "kinetic_energy_and_motion": "N 81%, Si 19%; stretches Si–N"}, {"frequency_cm-1": 970, "symmetry": "A″", "area_percent_of_strongest": 2, "kinetic_energy_and_motion": "N 85%, Si 15%; stretches Si–N"}, {"frequency_cm-1": 976, "symmetry": "A′", "area_percent_of_strongest": 9, "kinetic_energy_and_motion": "N 81%, Si 19%; stretches Si–N"}, {"frequency_cm-1": 1011, "symmetry": "A′", "area_percent_of_strongest": 7, "kinetic_energy_and_motion": "N 87%; stretches Si–N"}, {"frequency_cm-1": 1015, "symmetry": "A″", "area_percent_of_strongest": 1, "kinetic_energy_and_motion": "N 77%, Si 23%; stretches Si–N"}, {"frequency_cm-1": 1030, "symmetry": "A″", "area_percent_of_strongest": 2, "kinetic_energy_and_motion": "N 73%, Si 27%; stretches Si–N"}, {"frequency_cm-1": 1038, "symmetry": "A′", "area_percent_of_strongest": 4, "kinetic_energy_and_motion": "N 85%; stretches Si–N"}, {"frequency_cm-1": 1066, "symmetry": "A″", "area_percent_of_strongest": 11, "kinetic_energy_and_motion": "N 82%, Si 18%; stretches Si–N"}, {"frequency_cm-1": 1107, "symmetry": "A′", "area_percent_of_strongest": 11, "kinetic_energy_and_motion": "N 86%; stretches Si–N"}, {"frequency_cm-1": 1109, "symmetry": "A″", "area_percent_of_strongest": 3, "kinetic_energy_and_motion": "N 87%; stretches Si–N"}, {"frequency_cm-1": 1137, "symmetry": "A′", "area_percent_of_strongest": "<1", "kinetic_energy_and_motion": "N 84%, Si 16%; stretches Si–N"}, {"frequency_cm-1": 1154, "symmetry": "A″", "area_percent_of_strongest": "<1", "kinetic_energy_and_motion": "N 81%, Si 19%; stretches Si–N"}, {"frequency_cm-1": 1180, "symmetry": "A″", "area_percent_of_strongest": 2, "kinetic_energy_and_motion": "N 82%, Si 18%; stretches Si–N"}, {"frequency_cm-1": 1202, "symmetry": "A′", "area_percent_of_strongest": 4, "kinetic_energy_and_motion": "N 81%, Si 19%; stretches Si–N"}], "optical_modes_by_where_symmetry_allows_them": {"Raman and infrared": "52A′ + 53A″"}, "mean_electronic_permittivity": 4.08}, "structure": {"cell": {"a": 6.873, "b": 6.718, "c": 9.626, "beta": 106.22}, "sites": [["Ba", "2a", 0.0003, 0.0947, 0.0009], ["Si", "2a", 0.1103, 0.3759, 0.3648], ["Si", "2a", 0.2932, 0.3655, 0.6798], ["Si", "2a", 0.4202, 0.0269, 0.3442], ["Si", "2a", 0.476, 0.3713, 0.9851], ["Si", "2a", 0.603, 0.0276, 0.6563], ["Si", "2a", 0.6635, 0.3814, 0.2888], ["Si", "2a", 0.8508, 0.3939, 0.5996], ["N", "2a", 0.0718, 0.3885, 0.5407], ["N", "2a", 0.2154, 0.159, 0.3417], ["N", "2a", 0.2559, 0.4156, 0.8487], ["N", "2a", 0.3913, 0.1324, 0.6963], ["N", "2a", 0.4616, 0.4629, 0.1487], ["N", "2a", 0.5137, 0.1171, 0.0003], ["N", "2a", 0.6379, 0.1307, 0.307], ["N", "2a", 0.6744, 0.4996, 0.9486], ["N", "2a", 0.8009, 0.1678, 0.6546], ["N", "2a", 0.881, 0.4223, 0.2352]], "relaxed_in": "r²SCAN", "starting_structure": "a calculated one from the Materials Project"}, "ground_state": {"method": "r²SCAN", "program": "dft", "energy_above_hull_meV_per_atom": 0, "magnetic_order": "none"}, "notes_on_the_results": {"notes": ["The line at 73 cm⁻¹ is 93% as strong as the strongest, so a small error could make them change places.", "In the vibration at 210 cm⁻¹, with the largest move of an atom taken as 0.1 Å, the first-order changes of length include −0.07 to +0.08 Å for Ba–N (2.88 to 3.41 Å long, and changing most at 3.23).", "For the three strongest lines, the sites with at least 15% of the kinetic energy are: N2 (17%) in the A′ line at 210 cm⁻¹; Ba (86%) in the A′ line at 73 cm⁻¹; Ba (79%) in the A′ line at 57 cm⁻¹. An element's sites are numbered in the structure's order.", "Polar modes are given at their transverse frequencies, with only the Raman area that is scattered within about 15 cm⁻¹ of those. Their longitudinal and oblique waves scatter at other frequencies, up to 1227 cm⁻¹, and are left out of the lines, the total and the shares."]}, "run_times": {"this_property": ["r²SCAN DFPT Γ-point phonons, permittivity and Born charges with their ground state (36 atoms, 24 k-points, further k-points of its own for the field's response): 1.8 min on 16 vCPUs (AMD EPYC).", "r²SCAN DFPT Raman tensors and χ⁽²⁾ with their ground state (36 atoms, 18 k-points, further k-points of its own for the field's response): 2.4 min on 16 vCPUs (AMD EPYC).", "Together these used 67 vCPU-minutes."]}}